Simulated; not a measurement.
{"formula": "Lu2FeS4", "space_group": "Fd-3m", "property": "magnetic ground state among collinear orders", "method": {"name": "r²SCAN", "program": "dft", "known_error": "On insulators without a U in our tests, it told rightly whether a magnet has a net moment or is an antiferromagnet in 124 of 135, missed measured ordered moments by 0.4 μB on average, and gave an order to 9 of 22 that really have none. Its competing phases and elements may have used one too. Put on one zero, their energies agreed within 0.13 meV per atom in nine of ten, but about one magnetic run in fifty ended in another state."}, "notes": ["The moments are spins alone, and a site's is that within a sphere whose radius is about 0.4 of its atom's shortest bond."], "caution": "Some of these results are doubtful; see the notes after them.", "values": {"magnetic_order": "antiferromagnetic", "kind_of_order_is_decided_in_this_method": true, "net_moment_μB_per_formula_unit": 0.0, "site_moments_μB": {"Fe": [3.39, -3.39], "S": [0.03, -0.03]}, "list_of_orders_from_another_structure_or_filling": [{"order": "the ground state's order (spins opposed in half of the Fe–Fe pairs at 4.67 Å)", "energy_meV_per_magnetic_atom": -157}, {"order": "parallel spins", "energy_meV_per_magnetic_atom": 0}, {"order": "spins opposed in 3/4 of the Fe–Fe pairs at 4.67 Å", "energy_meV_per_magnetic_atom": 4.5}, {"order": "spins opposed in 1/4 of the Fe–Fe pairs at 4.67 Å", "energy_meV_per_magnetic_atom": 14.1}, {"order": "spins opposed in all of the Fe–Fe pairs at 4.67 Å", "energy_meV_per_magnetic_atom": 210}]}, "structure": {"origin_choice": 2, "cell": {"a": 10.797}, "sites": [["Lu", "16c", 0, 0, 0], ["Fe", "8b", 0.375, 0.375, 0.375], ["S", "32e", 0.2474, 0.2474, 0.2474]], "relaxed_in": "r²SCAN", "starting_structure": "a measured one from the Crystallography Open Database"}, "ground_state": {"method": "r²SCAN", "program": "dft", "energy_above_hull_meV_per_atom": 49}, "notes_on_the_results": {"notes": ["By their coarse meshes of k-points, the list's energies can be several meV off.", "Spins are opposed in half of the Fe–Fe pairs at 4.68 Å. The spins form alternating (110) layers, 3.8 Å apart.", "This is the lowest state found from 14 collinear starts. The list's distances and energies, per Fe, are from rougher runs with fewer k-points, on the structure to which parallel spins first relaxed. With the two compared states relaxed and with the full k-points, this state lies 8.7 meV per Fe below parallel spins. The list leaves out the state without moments, which lies at +2654. In the list, the states at 0, +4.5, +14.1 and +210 are metals.", "The starting structure's symmetry leaves electrons in a partly filled degenerate level, which this order's lower symmetry splits. Parallel spins weren't found with the same distortion, so the small difference between the two may hold more than a coupling of the spins.", "In its magnetic order, a distortion strains the crystal by up to 0.6% and shifts atoms by up to 0.02 Å, which is averaged out in the structure that is given.", "The list is from before parallel spins gained 151 meV per Fe, so its differences hold much of that gain, and aren't couplings of the spins.", "Without a U, the gap in r²SCAN of a compound with moments on an open d shell can be several times too narrow."]}}